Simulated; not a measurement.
{"material": "5 layers of MoS₂, stacked as AbA CaC BcB CbC BaB", "series": ["5 layers of MoS₂: the stacking changes"], "method": "Plane-wave PAW DFT in VASP, with static nuclei and a dipole correction, for a free-standing stack. It's relaxed in r²SCAN+rVV10 at 380 eV and 12×12 k-points, and again in each of rev-vdW-DF2, optB86b-vdW and LDA, on that method's own lattice. The lattice is the lone layer's. HSE06-D3(BJ) gives single points on the r²SCAN+rVV10 structures, at 350 eV and 6×6 k-points. Levels are generalised Kohn–Sham ones, on the mesh and the lines of symmetry, or for HSE06 on its mesh and at the main method's edges and valleys. Spin–orbit coupling is left out unless it's named, and starts with spin were tried in r²SCAN+rVV10. Each layer's type of structure is assumed, and it may never have been made in that form. The stacking is chosen, and keeps its threefold symmetry. It needn't be the lowest. The FFT grids are set by hand, so that compared runs share them, and VASP warns wherever one is under its accurate size.", "definitions": "A stacking's letters are its planes' sites from the bottom, with capitals for the anions and a space between layers. Two layers are parallel if the sites run the same way from the first plane of each to its second. The binding energy is against the layers alone on the same lattice, per area of one interface, and a spacing is between the facing planes of atoms. The potential's step is the electrostatic potential in the vacuum above less that below, and so is positive where the dipole points up. An electron's vacuum level is that much higher below than above. The polarisation is the dipole per area, which is ε₀ times the step. The moved electrons are those that cross the middle of a gap as the layers are put together.", "known_errors": ["Against measurements, r²SCAN+rVV10's mean absolute error, as a share of their mean, is 16% for the steps of BN's and four dichalcogenides' parallel stacks of 2 to 6 layers (chiefly Wang et al., arXiv:2108.07659, and Cao et al., arXiv:2407.20303; 14 values, mostly too low; 18% in changes between like cases, with 13 of 16 the right way; mark met); 0.3% for hexagonal layers' lattice constants, against their bulk crystals' (11 values, mostly too high; 2.2% in changes between like cases, with 53 of 53 the right way; mark met); 1.6% for the distances between layers' middles, against their bulk crystals' (13 values, mostly too high; 3.4% in changes between like cases, with 67 of 67 the right way; mark met). The marks are our own, and were set beforehand.", "r²SCAN+rVV10's steps are 10% off measured ones in bilayers and 20% in thicker stacks, for BN and dichalcogenides. It puts MoS₂'s above those of WS₂, MoSe₂ and WSe₂, where the one study of all four puts it lowest.", "The LDA has no long-range dispersion. Its binding energies in an early sample of bilayers differ from r²SCAN+rVV10's by 34% (144 cases, mostly below, and 50% at worst).", "Band edges and gaps weren't checked against measurements. These methods' gaps, HSE06's included, are usually under a free layer's quasiparticle gap."], "layers": [{"layer": "MoS₂", "structure": "trigonal prismatic (H)", "r²SCAN+rVV10": {"own_lattice_constant_A": 3.171, "strain_percent": 0.0, "size_of_its_own_step_V": 0.0}}], "each_layer_against_the_one_below": ["parallel", "parallel", "antiparallel", "parallel"], "lattice_constant_A": {"r²SCAN+rVV10": 3.171, "rev-vdW-DF2": 3.163, "optB86b-vdW": 3.161, "LDA": 3.12}, "binding_energy_meV_per_A2": {"r²SCAN+rVV10": 22.18, "LDA": 12.65}, "spacings_from_the_bottom_A": {"r²SCAN+rVV10": [3.1, 3.092, 3.113, 3.101], "rev-vdW-DF2": [3.018, 3.018, 3.042, 3.019], "optB86b-vdW": [3.036, 3.035, 3.059, 3.037], "LDA": [2.893, 2.897, 2.929, 2.895]}, "potential's_step_mV": {"r²SCAN+rVV10": 56.5, "rev-vdW-DF2": 63.0, "optB86b-vdW": 59.5, "LDA": 83.0, "HSE06-D3(BJ)": 51.8}, "methods_agree_on_its_sign": "yes", "polarisation_pC_per_m": {"r²SCAN+rVV10": 0.5, "rev-vdW-DF2": 0.558, "optB86b-vdW": 0.527, "LDA": 0.735, "HSE06-D3(BJ)": 0.459}, "rise_of_the_mean_potential_at_the_atoms_from_each_layer_to_the_next_mV": {"r²SCAN+rVV10": [62.7, 55.6, -0.3, -61.5], "rev-vdW-DF2": [71.3, 61.7, -0.1, -69.8], "rev-vdW-DF2 with spin–orbit coupling": [71.2, 61.6, -0.1, -69.7], "optB86b-vdW": [66.7, 58.1, -0.1, -65.2], "LDA": [96.1, 80.6, 0.0, -93.8], "HSE06": [57.1, 50.8, -0.2, -56.0]}, "electrons_moved_up_across_each_gap_1e12_per_cm2": {"r²SCAN+rVV10": [-1.79, -1.76, 0.0, 1.78]}, "gap_eV": {"r²SCAN+rVV10": 1.102, "rev-vdW-DF2": 0.926, "rev-vdW-DF2 with spin–orbit coupling": 0.916, "optB86b-vdW": 0.96, "LDA": 0.781, "HSE06": 1.512}, "valence_and_conduction_edges_against_the_vacuum_above_eV": {"r²SCAN+rVV10": [-5.544, -4.442], "rev-vdW-DF2": [-5.557, -4.631], "rev-vdW-DF2 with spin–orbit coupling": [-5.554, -4.638], "optB86b-vdW": [-5.529, -4.568], "LDA": [-5.452, -4.671], "HSE06": [-5.781, -4.269]}, "their_places": {"r²SCAN+rVV10": ["Γ, with 14%, 40%, 30%, 13% and 3% on the layers from the bottom", "K, with 0%, 0%, 50%, 50% and 0% on the layers from the bottom"], "rev-vdW-DF2 with spin–orbit coupling": ["Γ, with 16%, 43%, 28%, 11% and 2% on the layers from the bottom", "0.53 of the way from Γ to K, with 4%, 18%, 44%, 28% and 6% on the layers from the bottom"], "HSE06": ["Γ, with 13%, 38%, 31%, 14% and 3% on the layers from the bottom", "K, with 0%, 0%, 50%, 50% and 0% on the layers from the bottom"]}, "r²SCAN+rVV10_structure": {"cell_A": [[2.7463, -1.5856, 0.0], [2.7463, 1.5856, 0.0], [0.0, 0.0, 43.0]], "fractional_positions": {"S": "0.0000 0.0000 0.1746; 0.0000 0.0000 0.2471; 0.6667 0.6667 0.3192; 0.6667 0.6667 0.3916; 0.3333 0.3333 0.4635; 0.3333 0.3333 0.5360; 0.6667 0.6667 0.6084; 0.6667 0.6667 0.6809; 0.3333 0.3333 0.7531; 0.3333 0.3333 0.8256", "Mo": "0.3333 0.3333 0.2108; 0.0000 0.0000 0.3554; 0.6667 0.6667 0.4998; 0.3333 0.3333 0.6447; 0.0000 0.0000 0.7893"}}, "run_times": ["r²SCAN+rVV10 relaxation in VASP, 3 runs (3 atoms): 91 to 119 s each on 8 vCPUs (AMD EPYC).", "r²SCAN+rVV10 relaxation in VASP (15 atoms): 529 s on 16 vCPUs (Intel Xeon).", "r²SCAN+rVV10 single point and bands in VASP (15 atoms): 577 s on 32 vCPUs (AMD EPYC).", "rev-vdW-DF2 relaxation in VASP, 3 runs (3 to 15 atoms): 71 to 643 s each on 8 vCPUs (AMD EPYC).", "rev-vdW-DF2 single point and bands in VASP (15 atoms): 286 s on 16 vCPUs (AMD EPYC).", "rev-vdW-DF2 single point and bands with spin–orbit coupling in VASP (15 atoms): 1,149 s on 32 vCPUs (AMD EPYC).", "optB86b-vdW relaxation in VASP, 3 runs (3 to 15 atoms): 59 to 563 s each on 8 vCPUs (AMD EPYC).", "optB86b-vdW single point and bands in VASP (15 atoms): 211 s on 16 vCPUs (AMD EPYC).", "LDA relaxation in VASP, 3 runs (3 to 15 atoms): 29 to 889 s each on 8 vCPUs (AMD EPYC).", "LDA single point and bands in VASP (15 atoms): 230 s on 16 vCPUs (AMD EPYC).", "r²SCAN+rVV10 single points with spin in VASP (15 atoms): 1,176 s on 16 vCPUs (Intel Xeon).", "r²SCAN+rVV10 single points of the layers, together and alone, in VASP (15 atoms): 529 s on 16 vCPUs (AMD EPYC).", "HSE06-D3(BJ) single point in VASP (15 atoms): 1,329 s on 32 vCPUs (AMD EPYC)."]}